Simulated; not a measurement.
{"formula": "LaMg2In2", "space_group": "I4/mmm", "property": "relaxed structure and formation energy", "method": {"name": "r²SCAN", "program": "dft", "known_error": "On alloys and other crystals with few anions or none in our tests, it missed measured formation enthalpies by 0.05 eV per atom and volumes by 1.5% on average. Its competing phases and elements may have used one too. Put on one zero, their energies agreed within 0.13 meV per atom in nine of ten, but about one magnetic run in fifty ended in another state."}, "notes": ["A learned potential took the relaxation's first steps, and DFT finished it. No distortion of lower symmetry was looked for, except any that an order of spins or orbitals brings, so the crystal may be unstable against one.", "The hull is built from a list of measured and predicted phases of these elements, in the same method. Most of those were relaxed by a learned potential and then loosely by DFT, which in a few left the potential's cell as it was.", "The states at the Fermi level are averaged over about 0.1 eV.", "The formation energy is relative to double hcp La, hcp Mg and tetragonal In.", "Our list of phases has no other structure of this formula, so none was compared."], "structure": {"cell": {"a": 4.606, "c": 12.564}, "sites": [["La", "2a", 0, 0, 0], ["Mg", "4d", 0, 0.5, 0.25], ["In", "4e", 0, 0, 0.3899]], "relaxed_in": "r²SCAN", "before_relaxation": {"source": "a calculated one from the Open Quantum Materials Database", "space_group": "I4/mmm", "cell": {"a": 4.607, "c": 12.576}, "sites": [["La", "2a", 0, 0, 0], ["Mg", "4d", 0, 0.5, 0.25], ["In", "4e", 0, 0, 0.3895]]}}, "values": {"formation_energy_eV_per_atom": -0.46, "energy_above_hull_meV_per_atom": 0, "cohesive_energy_eV_per_atom": 2.89, "band_gap_eV": 0.0, "states_at_fermi_level_per_eV_per_atom": 0.31, "unenhanced_sommerfeld_coefficient_mJ_per_K2_per_mol_of_atoms": 0.72, "density_g_per_cm3": 5.2, "volume_Å3_per_atom": 26.65, "magnetic_order": "none", "dimensions_of_bonding": 3, "is_polar": false, "nearest_neighbours_Å": {"In–In": 2.77, "Mg–In": 2.9, "La–In": 3.54}, "neighbours": {"La": "8 In at 3.54 Å and 8 Mg at 3.89 Å", "Mg": "4 In at 2.90 Å, 4 Mg at 3.26 Å and 4 La at 3.89 Å [distorted cuboctahedron]", "In": "1 In at 2.77 Å, 4 Mg at 2.90 Å and 4 La at 3.54 Å"}, "lowest_mixture_of_other_formulas": [{"formula": "La3Mg4In4", "space_group": "Immm", "share_of_atoms": 0.508, "formation_energy_eV_per_atom": -0.523, "structure_is_from": "Alexandria"}, {"formula": "La3Mg3In8", "space_group": "Immm", "share_of_atoms": 0.287, "formation_energy_eV_per_atom": -0.506, "structure_is_from": "Alexandria"}, {"formula": "Mg3In", "space_group": "Pm-3m", "share_of_atoms": 0.205, "formation_energy_eV_per_atom": -0.111, "structure_is_from": "the Materials Project"}], "energy_above_that_mixture_meV_per_atom": -26}, "notes_on_the_results": {"notes": ["The relaxed crystal is itself among the listed phases, one from OQMD.", "No lower state came from starting with parallel or opposed spins."]}, "run_times": {"relaxation_and_ground_state": ["The learned potential PET-MAD, first guess at the structure, which DFT may not use (5 atoms): 12 s on 4 vCPUs (Intel Xeon).", "r²SCAN single point, 9 runs: from 7 s (5 atoms, 243 k-points, light settings) to 19 s (10 atoms, 128 k-points, spin-polarised, light settings) on 4 vCPUs (AMD EPYC), summing to 96 s.", "r²SCAN single point (10 atoms, 144 k-points, spin-polarised, light settings): 8 s on 16 vCPUs (AMD EPYC).", "r²SCAN relaxation (5 atoms, 288 k-points, 6 steps): 13 s on 4 vCPUs (AMD EPYC).", "r²SCAN single point with band energies (5 atoms, 400 k-points, bands at 153 k-points): 14 s on 4 vCPUs (AMD EPYC).", "Together these used 11 vCPU-minutes."]}}